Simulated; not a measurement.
{"formula": "Ba6Zn2N", "space_group": "P2_1/c", "property": "relaxed structure and formation energy", "method": {"name": "r²SCAN", "program": "dft", "known_error": "On alloys and other crystals with few anions or none in our tests, it missed measured formation enthalpies by 0.05 eV per atom and volumes by 1.5% on average. Its competing phases and elements may have used any of our builds. Put on one zero, their energies agreed within 0.13 meV per atom in nine of ten, but about one magnetic run in fifty ended in another state."}, "notes": ["A learned potential took the relaxation's first steps, and DFT finished it. No distortion of lower symmetry was looked for, except any that an order of spins or orbitals brings, so the crystal may be unstable against one.", "The hull is built from a list of measured and predicted phases of these elements, in the same method. Most of those were relaxed by a learned potential and then loosely by DFT, which in a few left the potential's cell as it was.", "The states at the Fermi level are averaged over about 0.1 eV.", "A label such as Ba1 counts that element's sites, in the structure's order.", "The formation energy is relative to bcc Ba, hcp Zn and N₂ molecules.", "Our list of phases has no other structure of this formula, so none was compared.", "r²SCAN can give a metal moments that are too large, or that the real one lacks, and can choose the wrong order."], "caution": "Some of these results are doubtful; see the notes after them.", "structure": {"cell": {"a": 7.861, "b": 8.459, "c": 13.383, "beta": 125.05}, "sites": [["Ba", "4e", 0.1334, 0.0206, 0.236], ["Ba", "4e", 0.2263, 0.7236, 0.049], ["Ba", "4e", 0.3345, 0.183, 0.0507], ["Zn", "4e", 0.2765, 0.0768, 0.7493], ["N", "2a", 0, 0, 0]], "relaxed_in": "r²SCAN", "before_relaxation": {"source": "a calculated one from the Alexandria database", "space_group": "P2_1/c", "cell": {"a": 7.833, "b": 8.519, "c": 13.577, "beta": 124.19}, "sites": [["Ba", "4e", 0.1258, 0.0237, 0.2331], ["Ba", "4e", 0.2131, 0.7121, 0.0506], ["Ba", "4e", 0.3496, 0.1706, 0.0556], ["Zn", "4e", 0.2837, 0.0933, 0.746], ["N", "2a", 0, 0, 0]]}}, "values": {"formation_energy_eV_per_atom": -0.271, "energy_above_hull_meV_per_atom": 25, "cohesive_energy_eV_per_atom": 2.49, "band_gap_eV": 0.0, "states_at_fermi_level_per_eV_per_atom": 0.4, "unenhanced_sommerfeld_coefficient_mJ_per_K2_per_mol_of_atoms": 0.95, "density_g_per_cm3": 4.42, "volume_Å3_per_atom": 40.47, "magnetic_order": "ferrimagnetic", "kind_of_order_is_decided_in_this_method": true, "net_moment_μB_per_formula_unit": 0.95, "dimensions_of_bonding": 3, "is_polar": false, "nearest_neighbours_Å": {"Ba–N": 2.7, "Ba–Zn": 3.44}, "neighbours": {"Ba1": "1 N at 2.70 Å and 2 Zn at 3.44 and 3.56 Å", "Ba2": "1 N at 2.78 Å, 3 Zn (1 at 3.55, 1 at 3.65 and 1 at 3.87 Å) and 4 Ba at 3.85 to 3.98 Å", "Ba3": "1 N at 2.78 Å, 3 Zn (1 at 3.46, 1 at 3.58 and 1 at 3.90 Å) and 4 Ba (1 at 3.87, 2 at 3.88 and 1 at 3.98 Å)", "Zn": "8 Ba at 3.44 to 3.90 Å", "N": "6 Ba (2 at 2.70 and 4 at 2.78 Å) [NBa₆ octahedron]"}, "lowest_mixture_of_other_formulas": [{"formula": "Ba2Zn", "space_group": "I4/mmm", "share_of_atoms": 0.667, "formation_energy_eV_per_atom": -0.149, "structure_is_from": "the Materials Project"}, {"formula": "Ba2N", "space_group": "R-3m", "share_of_atoms": 0.333, "formation_energy_eV_per_atom": -0.59, "structure_is_from": "the Materials Project"}], "energy_above_that_mixture_meV_per_atom": 25}, "notes_on_the_results": {"notes": ["In its magnetic order, a distortion shifts atoms by up to 0.02 Å, which is averaged out in the structure that is given."]}, "run_times": {"relaxation_and_ground_state": ["The learned potential PET-MAD, first guess at the structure, which DFT may not use (18 atoms): 13 s on 4 vCPUs (AMD EPYC).", "r²SCAN single point (18 atoms, 18 k-points, spin-polarised): 5.5 min on 4 vCPUs (AMD EPYC).", "r²SCAN single point, 17 runs (light settings): from 13 s (18 atoms, 72 k-points) to 3.8 min (36 atoms, 32 k-points, spin-polarised) on 16 vCPUs, summing to 25 min.", "r²SCAN relaxation, 9 runs: from 36 s (18 atoms, 120 k-points, 3 steps) to 3.9 min (18 atoms, 60 k-points, spin-polarised, 8 steps) on 16 vCPUs (AMD EPYC), summing to 21 min.", "r²SCAN single point with band energies (18 atoms, 144 k-points, bands at 126 k-points, spin-polarised): 4.5 min on 16 vCPUs (AMD EPYC).", "Together these used 14 vCPU-hours."]}}